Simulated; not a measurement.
{"material": "amorphous AlTaO₄ on Ge", "family": "amorphous insulators on silicon, germanium and other cubic channels", "design": {"channel": "Ge", "host": "Ta", "guest": "Al", "share": 0.5, "nitrogen": 0}, "what": "one periodic stack of amorphous AlTaO₄ and Ge(001), with two interfaces", "formula": "Al22Ta22Ge88O104", "method": "A stack is periodic, with two abrupt interfaces on Ge(001), and has no native oxide, interlayer, hydrogen or fixed charge. The insulator has just enough extra anions to take the electrons of the faces' cut bonds. The insulator was melted and quenched between the faces by the learned potential PET-MAD, with every mass set to 25 u, under restraints that keep the channel whole, its back bonds free of anions, the anions apart and the film unpolarised. Then r²SCAN relaxed it for up to about eight steps at one k-point, with the channel's inner planes held, and lined up the two sides by the potentials at their atoms. The insulator's edges are medians over 6 cells of the glass alone, which PET-MAD quenched and r²SCAN relaxed. They are from PBE0 with 1/ε∞ of exact exchange, in one snapshot of PET-MAD's zero-point and 300 K vibrations. The channel's edges are HSE06's at r²SCAN's lattice, with the valence edge raised as spin–orbit coupling raises r²SCAN's. The code is our DFT code, but for the channel's lattice and spin–orbit shift and the glass's ε∞, which are VASP's.", "check_against_measurements": {"summary": "This method failed its check, against internal photoemission from one group on 12 channels and photoemission from seven groups on silicon. Between channels, a change in the insulator's conduction edge over the channel's valence edge was 0.68 eV off (root mean square), where 0.5 was allowed and predicting no change gives 0.70. A change of insulator was 0.69 eV off for electrons, against 0.64, and 0.87 for holes, against 0.92. Without silica, both were about twice as far off as predicting no change. Against internal photoemission, the conduction edges of insulators other than silica lay 0.5 eV too low on silicon, on average, and 0.5 eV too high on germanium. Barriers for holes were 0.7 eV too high on average, and Al₂O₃'s and HfO₂'s on silicon 0.9 to 2.3 eV too high. Nine of the alloy channels weren't compared, SiGe among them. The channel's gap, which the barrier for electrons subtracts, is unchecked, as are the density, the permittivity and the bonds.", "properties": {}}, "caveats": ["The potential feels no long-range field, and it sets where the ions near the interface end up, and so the interface's dipole. Melting eight pairs again in r²SCAN moved their mean barriers by up to 0.7 eV, and the standard errors leave that out.", "A stack has a gap if r²SCAN gives it over 0.3 eV at its one k-point. The others are averaged in, and the mean is unsound if they are the majority.", "By our own rule, a cell is partly crystallised if its cations' strongest Bragg peak is over half a perfect crystal's. Glassy ones have 0.15 to 0.4 of it, and some lie between.", "The hybrid's gaps of these glasses can miss those of real films by about 2 eV either way. Silica's is 9.9 eV against a measured 8.9 (Afanas'ev and Stesmans, 2000)."], "against_photoemission": "This very pair wasn't compared. In the check's Al₂O₃ on Ge, the insulator's conduction edge over the channel's valence edge is 0.58 eV above one group's measured value, and the barrier for holes is 0.48 eV above what follows from that group's gap of the insulator. This design may miss by another amount.", "this_stack": {"electron_barrier_ev": 2.807, "hole_barrier_ev": 2.936, "r2scan_gap_at_one_k_point_ev": 0.572}, "mean_of_all_stacks": {"electron_barrier_ev": 2.208, "hole_barrier_ev": 3.535, "percent_with_a_gap": 80.0}, "partly_crystallised": false, "strongest_bragg_peak_of_the_cations": 0.156, "mean_atom_of_the_channel_faces": {"bonds_to_insulator_anions": 2.062, "bonds_to_insulator_cations": 0.062, "bonds_along_the_face": 0.0, "share_with_under_four_bonds": 0.062}, "largest_force_left_ev_angstrom": 0.307, "quench_ps": 14.4, "structure_from_learned_potential": {"lattice_angstrom": [[11.361, 0.0, 0.0], [0.0, 11.361, 0.0], [0.0, 0.0, 32.43]], "sites_fractional": [["Ge", 0.9879, 0.0033, 0.4361], ["Ge", 0.2598, 0.2543, 0.4536], ["Ge", 0.0325, 0.5302, 0.4344], ["Ge", 0.2389, 0.7437, 0.4405], ["Ge", 0.5093, 0.0436, 0.4365], ["Ge", 0.7546, 0.22, 0.4426], ["Ge", 0.4759, 0.4743, 0.4404], ["Ge", 0.7818, 0.7796, 0.4365], ["Ge", 0.1392, 0.3694, 0.3977], ["Ge", 0.3676, 0.1487, 0.3932], ["Ge", 0.1333, 0.8857, 0.3958], ["Ge", 0.3762, 0.6266, 0.3964], ["Ge", 0.6361, 0.3728, 0.4005], ["Ge", 0.8777, 0.1295, 0.3895], ["Ge", 0.6198, 0.8827, 0.398], ["Ge", 0.8826, 0.6319, 0.3931], ["Ge", 0.0065, 0.2584, 0.351], ["Ge", 0.257, 0.0071, 0.3513], ["Ge", 0.0072, 0.759, 0.3507], ["Ge", 0.252, 0.5013, 0.3516], ["Ge", 0.5079, 0.258, 0.3514], ["Ge", 0.7477, 0.9988, 0.3507], ["Ge", 0.5029, 0.7516, 0.3529], ["Ge", 0.7515, 0.502, 0.3532], ["Ge", 0.125, 0.125, 0.3065], ["Ge", 0.375, 0.375, 0.3065], ["Ge", 0.125, 0.625, 0.3065], ["Ge", 0.375, 0.875, 0.3065], ["Ge", 0.625, 0.125, 0.3065], ["Ge", 0.875, 0.375, 0.3065], ["Ge", 0.625, 0.625, 0.3065], ["Ge", 0.875, 0.875, 0.3065], ["Ge", 0.0, 0.0, 0.2627], ["Ge", 0.25, 0.25, 0.2627], ["Ge", 0.0, 0.5, 0.2627], ["Ge", 0.25, 0.75, 0.2627], ["Ge", 0.5, 0.0, 0.2627], ["Ge", 0.75, 0.25, 0.2627], ["Ge", 0.5, 0.5, 0.2627], ["Ge", 0.75, 0.75, 0.2627], ["Ge", 0.125, 0.375, 0.2189], ["Ge", 0.375, 0.125, 0.2189], ["Ge", 0.125, 0.875, 0.2189], ["Ge", 0.375, 0.625, 0.2189], ["Ge", 0.625, 0.375, 0.2189], ["Ge", 0.875, 0.125, 0.2189], ["Ge", 0.625, 0.875, 0.2189], ["Ge", 0.875, 0.625, 0.2189], ["Ge", 0.0, 0.25, 0.1752], ["Ge", 0.25, 0.0, 0.1752], ["Ge", 0.0, 0.75, 0.1752], ["Ge", 0.25, 0.5, 0.1752], ["Ge", 0.5, 0.25, 0.1752], ["Ge", 0.75, 0.0, 0.1752], ["Ge", 0.5, 0.75, 0.1752], ["Ge", 0.75, 0.5, 0.1752], ["Ge", 0.125, 0.125, 0.1314], ["Ge", 0.375, 0.375, 0.1314], ["Ge", 0.125, 0.625, 0.1314], ["Ge", 0.375, 0.875, 0.1314], ["Ge", 0.625, 0.125, 0.1314], ["Ge", 0.875, 0.375, 0.1314], ["Ge", 0.625, 0.625, 0.1314], ["Ge", 0.875, 0.875, 0.1314], ["Ge", 0.9988, 0.9997, 0.088], ["Ge", 0.2546, 0.2472, 0.0903], ["Ge", 0.9969, 0.5039, 0.0871], ["Ge", 0.2577, 0.7448, 0.0874], ["Ge", 0.5039, 0.9998, 0.0855], ["Ge", 0.7484, 0.2543, 0.0852], ["Ge", 0.5034, 0.4985, 0.0825], ["Ge", 0.7498, 0.7519, 0.0878], ["Ge", 0.1404, 0.3826, 0.0505], ["Ge", 0.3707, 0.1256, 0.0445], ["Ge", 0.1287, 0.8718, 0.0479], ["Ge", 0.3857, 0.6341, 0.0381], ["Ge", 0.6377, 0.3797, 0.0347], ["Ge", 0.8798, 0.1318, 0.0444], ["Ge", 0.6407, 0.8805, 0.0421], ["Ge", 0.8733, 0.6338, 0.0425], ["Ge", 0.0312, 0.2476, 0.0091], ["Ge", 0.2235, 0.0163, 0.0025], ["Ge", 0.0267, 0.7329, 0.0013], ["Ge", 0.2361, 0.5082, 0.9983], ["Ge", 0.4846, 0.2561, 0.9993], ["Ge", 0.7931, 0.9887, 0.9968], ["Ge", 0.4992, 0.7866, 0.9932], ["Ge", 0.7603, 0.531, 0.988], ["O", 0.7651, 0.1802, 0.6686], ["O", 0.0215, 0.1583, 0.6426], ["Al", 0.1484, 0.9218, 0.7929], ["Ta", 0.9348, 0.1395, 0.5316], ["Al", 0.4841, 0.0042, 0.5334], ["O", 0.6086, 0.5478, 0.5803], ["O", 0.281, 0.7087, 0.6922], ["Al", 0.7629, 0.5263, 0.6979], ["O", 0.3154, 0.2404, 0.8113], ["Al", 0.2432, 0.5671, 0.6827], ["O", 0.1532, 0.9447, 0.6921], ["O", 0.7015, 0.9806, 0.6148], ["O", 0.2779, 0.0887, 0.6222], ["Ta", 0.9812, 0.4672, 0.5385], ["O", 0.4303, 0.5268, 0.9058], ["O", 0.9188, 0.9127, 0.9784], ["O", 0.0605, 0.6079, 0.894], ["O", 0.1515, 0.0723, 0.7695], ["Al", 0.3245, 0.893, 0.8619], ["O", 0.1494, 0.7712, 0.8242], ["Al", 0.2071, 0.1367, 0.8151], ["O", 0.241, 0.9912, 0.834], ["Ta", 0.0241, 0.4135, 0.7414], ["O", 0.1779, 0.7655, 0.5657], ["Al", 0.8268, 0.0946, 0.9067], ["O", 0.974, 0.5527, 0.7729], ["O", 0.2132, 0.5529, 0.6272], ["O", 0.0866, 0.5765, 0.9901], ["O", 0.8021, 0.8728, 0.7522], ["O", 0.4047, 0.9483, 0.9063], ["O", 0.879, 0.8708, 0.6609], ["Ta", 0.2956, 0.4074, 0.8043], ["O", 0.8068, 0.1615, 0.5733], ["O", 0.2146, 0.4629, 0.9448], ["O", 0.3955, 0.7978, 0.8276], ["O", 0.7377, 0.0511, 0.9492], ["O", 0.9662, 0.4976, 0.4825], ["O", 0.4387, 0.0289, 0.4828], ["Al", 0.1118, 0.7455, 0.8773], ["O", 0.3702, 0.3715, 0.4568], ["Al", 0.2356, 0.4337, 0.5893], ["O", 0.8842, 0.3677, 0.6244], ["O", 0.5474, 0.1192, 0.6481], ["O", 0.6128, 0.0278, 0.7261], ["Ta", 0.7581, 0.2667, 0.7855], ["O", 0.7779, 0.2417, 0.8976], ["O", 0.5232, 0.5268, 0.4897], ["Al", 0.8974, 0.998, 0.7619], ["O", 0.8607, 0.9698, 0.5332], ["O", 0.0129, 0.3163, 0.9604], ["Ta", 0.1036, 0.6674, 0.6018], ["O", 0.9681, 0.025, 0.7164], ["O", 0.554, 0.1228, 0.5604], ["O", 0.6109, 0.0393, 0.8794], ["O", 0.6527, 0.6247, 0.9638], ["Al", 0.3156, 0.85, 0.9406], ["O", 0.3737, 0.9317, 0.5571], ["O", 0.6512, 0.3229, 0.6098], ["O", 0.4754, 0.2375, 0.7015], ["O", 0.5893, 0.7133, 0.8657], ["O", 0.6118, 0.9106, 0.5285], ["Ta", 0.0345, 0.4919, 0.9322], ["O", 0.0077, 0.7793, 0.7331], ["O", 0.253, 0.8421, 0.7611], ["O", 0.1409, 0.5031, 0.5534], ["O", 0.3875, 0.9514, 0.6903], ["O", 0.5549, 0.7525, 0.7661], ["Al", 0.9162, 0.8871, 0.8445], ["O", 0.9088, 0.3185, 0.78], ["O", 0.0626, 0.1027, 0.5645], ["Al", 0.5491, 0.7893, 0.8192], ["O", 0.0114, 0.865, 0.8864], ["O", 0.9922, 0.3057, 0.5386], ["Ta", 0.4837, 0.3955, 0.7193], ["Ta", 0.913, 0.2584, 0.6664], ["O", 0.7578, 0.7633, 0.5845], ["Al", 0.2739, 0.8529, 0.7063], ["Al", 0.1441, 0.1609, 0.6065], ["Ta", 0.552, 0.0114, 0.9296], ["O", 0.4044, 0.3626, 0.971], ["O", 0.4074, 0.6884, 0.5504], ["O", 0.7138, 0.3986, 0.8224], ["Al", 0.0185, 0.8682, 0.687], ["O", 0.2518, 0.1623, 0.7004], ["O", 0.1519, 0.3775, 0.7783], ["Ta", 0.088, 0.2201, 0.9075], ["O", 0.8705, 0.7544, 0.8211], ["Al", 0.2805, 0.7257, 0.7966], ["Ta", 0.9025, 0.6991, 0.7665], ["Ta", 0.5612, 0.6205, 0.912], ["Ta", 0.7452, 0.4592, 0.603], ["O", 0.6234, 0.9223, 0.8069], ["Al", 0.3075, 0.8083, 0.5394], ["O", 0.2953, 0.5759, 0.7944], ["O", 0.8265, 0.2235, 0.4891], ["O", 0.4403, 0.7223, 0.9447], ["O", 0.8747, 0.5161, 0.9495], ["O", 0.9799, 0.0848, 0.9218], ["Ta", 0.3707, 0.1005, 0.6681], ["O", 0.875, 0.4152, 0.7041], ["O", 0.4967, 0.3035, 0.8888], ["O", 0.6382, 0.1209, 0.452], ["O", 0.7645, 0.5711, 0.6458], ["O", 0.6548, 0.4809, 0.8984], ["O", 0.2498, 0.7928, 0.8959], ["Ta", 0.4796, 0.5481, 0.5457], ["O", 0.5979, 0.8721, 0.9547], ["O", 0.6703, 0.2673, 0.7379], ["Al", 0.6241, 0.1616, 0.6973], ["O", 0.1286, 0.1396, 0.9893], ["O", 0.1313, 0.6367, 0.4541], ["O", 0.0633, 0.7575, 0.6462], ["O", 0.9919, 0.9453, 0.8016], ["O", 0.1013, 0.1738, 0.8538], ["O", 0.8862, 0.8897, 0.4492], ["O", 0.1939, 0.9612, 0.9504], ["O", 0.641, 0.8121, 0.6831], ["O", 0.7977, 0.0954, 0.7868], ["O", 0.0366, 0.3724, 0.8906], ["O", 0.249, 0.2362, 0.9176], ["O", 0.2901, 0.8, 0.4856], ["Ta", 0.6597, 0.1522, 0.6011], ["O", 0.6179, 0.475, 0.7042], ["O", 0.964, 0.6075, 0.5793], ["Al", 0.114, 0.0968, 0.7156], ["O", 0.1178, 0.4998, 0.7056], ["O", 0.3727, 0.8874, 0.9902], ["Ta", 0.741, 0.8404, 0.6371], ["O", 0.6522, 0.1957, 0.8293], ["O", 0.1882, 0.3039, 0.6058], ["O", 0.4473, 0.4045, 0.7753], ["O", 0.0167, 0.0773, 0.482], ["O", 0.3769, 0.4406, 0.5671], ["Ta", 0.756, 0.8486, 0.5339], ["Al", 0.6928, 0.0421, 0.8306], ["O", 0.517, 0.1465, 0.9611], ["O", 0.8204, 0.0003, 0.8625], ["O", 0.2768, 0.4202, 0.8622], ["O", 0.7825, 0.6417, 0.7331], ["Al", 0.0324, 0.926, 0.9381], ["O", 0.0294, 0.2552, 0.7132], ["O", 0.0728, 0.7754, 0.9528], ["Ta", 0.3567, 0.3726, 0.9113], ["Ta", 0.6594, 0.3297, 0.8718], ["Ta", 0.6418, 0.8717, 0.7391], ["O", 0.3619, 0.4688, 0.6936], ["O", 0.759, 0.7395, 0.4894], ["O", 0.8134, 0.4637, 0.5511]]}, "structure_after_r2scan": {"lattice_angstrom": [[11.361, 0.0, 0.0], [0.0, 11.361, 0.0], [0.0, 0.0, 32.43]], "sites_fractional": [["Ge", 0.9842, 0.9922, 0.4355], ["Ge", 0.2615, 0.2516, 0.4552], ["Ge", 0.0272, 0.5191, 0.4328], ["Ge", 0.2361, 0.7255, 0.4402], ["Ge", 0.5022, 0.0308, 0.4352], ["Ge", 0.7505, 0.209, 0.4424], ["Ge", 0.4801, 0.4677, 0.4405], ["Ge", 0.7791, 0.7682, 0.4352], ["Ge", 0.1391, 0.3605, 0.397], ["Ge", 0.359, 0.1402, 0.3931], ["Ge", 0.1325, 0.8754, 0.3967], ["Ge", 0.3763, 0.6173, 0.3957], ["Ge", 0.6361, 0.3672, 0.3996], ["Ge", 0.8808, 0.1253, 0.389], ["Ge", 0.6179, 0.8726, 0.3969], ["Ge", 0.8808, 0.6249, 0.3912], ["Ge", 0.0054, 0.2562, 0.35], ["Ge", 0.2512, 0.0012, 0.3508], ["Ge", 0.005, 0.7557, 0.3508], ["Ge", 0.2486, 0.4957, 0.3516], ["Ge", 0.5023, 0.2516, 0.3524], ["Ge", 0.7459, 0.9965, 0.3515], ["Ge", 0.4986, 0.7466, 0.3519], ["Ge", 0.7484, 0.4976, 0.3519], ["Ge", 0.125, 0.125, 0.3065], ["Ge", 0.375, 0.375, 0.3065], ["Ge", 0.125, 0.625, 0.3065], ["Ge", 0.375, 0.875, 0.3065], ["Ge", 0.625, 0.125, 0.3065], ["Ge", 0.875, 0.375, 0.3065], ["Ge", 0.625, 0.625, 0.3065], ["Ge", 0.875, 0.875, 0.3065], ["Ge", 0.0, 0.0, 0.2627], ["Ge", 0.25, 0.25, 0.2627], ["Ge", 0.0, 0.5, 0.2627], ["Ge", 0.25, 0.75, 0.2627], ["Ge", 0.5, 0.0, 0.2627], ["Ge", 0.75, 0.25, 0.2627], ["Ge", 0.5, 0.5, 0.2627], ["Ge", 0.75, 0.75, 0.2627], ["Ge", 0.125, 0.375, 0.2189], ["Ge", 0.375, 0.125, 0.2189], ["Ge", 0.125, 0.875, 0.2189], ["Ge", 0.375, 0.625, 0.2189], ["Ge", 0.625, 0.375, 0.2189], ["Ge", 0.875, 0.125, 0.2189], ["Ge", 0.625, 0.875, 0.2189], ["Ge", 0.875, 0.625, 0.2189], ["Ge", 0.0, 0.25, 0.1752], ["Ge", 0.25, 0.0, 0.1752], ["Ge", 0.0, 0.75, 0.1752], ["Ge", 0.25, 0.5, 0.1752], ["Ge", 0.5, 0.25, 0.1752], ["Ge", 0.75, 0.0, 0.1752], ["Ge", 0.5, 0.75, 0.1752], ["Ge", 0.75, 0.5, 0.1752], ["Ge", 0.125, 0.125, 0.1314], ["Ge", 0.375, 0.375, 0.1314], ["Ge", 0.125, 0.625, 0.1314], ["Ge", 0.375, 0.875, 0.1314], ["Ge", 0.625, 0.125, 0.1314], ["Ge", 0.875, 0.375, 0.1314], ["Ge", 0.625, 0.625, 0.1314], ["Ge", 0.875, 0.875, 0.1314], ["Ge", 0.9969, 0.999, 0.088], ["Ge", 0.2534, 0.2469, 0.0903], ["Ge", 0.9955, 0.5039, 0.0873], ["Ge", 0.2568, 0.7433, 0.0875], ["Ge", 0.5031, 0.9995, 0.0861], ["Ge", 0.7464, 0.2539, 0.0858], ["Ge", 0.5013, 0.4972, 0.0826], ["Ge", 0.748, 0.7526, 0.088], ["Ge", 0.1321, 0.3762, 0.05], ["Ge", 0.3644, 0.1181, 0.0449], ["Ge", 0.1221, 0.8642, 0.0481], ["Ge", 0.3792, 0.6274, 0.0369], ["Ge", 0.6294, 0.3719, 0.0345], ["Ge", 0.8728, 0.1286, 0.0443], ["Ge", 0.633, 0.8757, 0.0414], ["Ge", 0.8662, 0.6297, 0.0425], ["Ge", 0.0262, 0.2382, 0.0091], ["Ge", 0.2184, 0.0052, 0.0036], ["Ge", 0.0193, 0.7252, 0.0014], ["Ge", 0.2258, 0.5, 0.9982], ["Ge", 0.4758, 0.2461, 0.9995], ["Ge", 0.784, 0.9851, 0.9976], ["Ge", 0.49, 0.7797, 0.9932], ["Ge", 0.7493, 0.5236, 0.9899], ["O", 0.7454, 0.1373, 0.67], ["O", 0.0229, 0.1114, 0.6432], ["Al", 0.1321, 0.9021, 0.7943], ["Ta", 0.9228, 0.1138, 0.5327], ["Al", 0.4891, 0.9892, 0.5338], ["O", 0.6022, 0.5048, 0.5831], ["O", 0.25, 0.6881, 0.6891], ["Al", 0.7257, 0.5254, 0.7039], ["O", 0.2911, 0.2261, 0.8087], ["Al", 0.2141, 0.5453, 0.6796], ["O", 0.1206, 0.907, 0.6929], ["O", 0.6973, 0.9508, 0.6154], ["O", 0.2709, 0.0513, 0.6201], ["Ta", 0.9636, 0.4445, 0.5342], ["O", 0.4155, 0.5155, 0.907], ["O", 0.911, 0.911, 0.98], ["O", 0.0442, 0.5987, 0.8952], ["O", 0.1402, 0.0464, 0.7674], ["Al", 0.3083, 0.8843, 0.8628], ["O", 0.1317, 0.7592, 0.8265], ["Al", 0.1861, 0.1203, 0.813], ["O", 0.2217, 0.9784, 0.8343], ["Ta", 0.9896, 0.4122, 0.7405], ["O", 0.1882, 0.7364, 0.5621], ["Al", 0.813, 0.0876, 0.9066], ["O", 0.944, 0.5441, 0.7785], ["O", 0.1988, 0.522, 0.6242], ["O", 0.0783, 0.5703, 0.9892], ["O", 0.7923, 0.8672, 0.7504], ["O", 0.3922, 0.9387, 0.9057], ["O", 0.8756, 0.8402, 0.6612], ["Ta", 0.2689, 0.3932, 0.8032], ["O", 0.8046, 0.1373, 0.5778], ["O", 0.2034, 0.4531, 0.9447], ["O", 0.3778, 0.7883, 0.8285], ["O", 0.7262, 0.0401, 0.949], ["O", 0.948, 0.4735, 0.4779], ["O", 0.4553, 0.0427, 0.4849], ["Al", 0.0947, 0.7383, 0.8806], ["O", 0.3702, 0.368, 0.455], ["Al", 0.2261, 0.4015, 0.5886], ["O", 0.8649, 0.3293, 0.6364], ["O", 0.5318, 0.0849, 0.6493], ["O", 0.5874, 0.0035, 0.7277], ["Ta", 0.7393, 0.2551, 0.7833], ["O", 0.7626, 0.2335, 0.8971], ["O", 0.5293, 0.5073, 0.4909], ["Al", 0.8796, 0.9956, 0.7608], ["O", 0.8577, 0.9421, 0.5342], ["O", 0.0076, 0.3047, 0.9599], ["Ta", 0.0983, 0.6333, 0.5906], ["O", 0.9435, 0.0597, 0.7179], ["O", 0.5548, 0.1012, 0.564], ["O", 0.5974, 0.0282, 0.8796], ["O", 0.6389, 0.6107, 0.9644], ["Al", 0.3067, 0.841, 0.9409], ["O", 0.3776, 0.9115, 0.5544], ["O", 0.6387, 0.2926, 0.6176], ["O", 0.4531, 0.2133, 0.6994], ["O", 0.571, 0.7006, 0.8659], ["O", 0.6115, 0.8914, 0.5258], ["Ta", 0.0219, 0.4812, 0.9329], ["O", 0.9872, 0.744, 0.7309], ["O", 0.2331, 0.819, 0.7619], ["O", 0.1222, 0.4699, 0.5546], ["O", 0.3643, 0.9245, 0.6914], ["O", 0.5313, 0.7409, 0.7666], ["Al", 0.9018, 0.8818, 0.8446], ["O", 0.8949, 0.2892, 0.7786], ["O", 0.0534, 0.0789, 0.564], ["Al", 0.5311, 0.7773, 0.8197], ["O", 0.9981, 0.8627, 0.8864], ["O", 0.9753, 0.2814, 0.5337], ["Ta", 0.4547, 0.3745, 0.7166], ["Ta", 0.9088, 0.1976, 0.6694], ["O", 0.7439, 0.735, 0.5844], ["Al", 0.2532, 0.8267, 0.7077], ["Al", 0.1401, 0.1271, 0.6056], ["Ta", 0.5406, 0.999, 0.93], ["O", 0.3913, 0.347, 0.9702], ["O", 0.4187, 0.6662, 0.5511], ["O", 0.6973, 0.3872, 0.82], ["Al", 0.0149, 0.7969, 0.6808], ["O", 0.2289, 0.1319, 0.6964], ["O", 0.1247, 0.375, 0.7782], ["Ta", 0.0718, 0.2127, 0.9045], ["O", 0.8502, 0.7493, 0.8234], ["Al", 0.2632, 0.71, 0.7997], ["Ta", 0.878, 0.6897, 0.7693], ["Ta", 0.5459, 0.6097, 0.9128], ["Ta", 0.7372, 0.4259, 0.6118], ["O", 0.6135, 0.905, 0.8078], ["Al", 0.3198, 0.7835, 0.5379], ["O", 0.2809, 0.5624, 0.7962], ["O", 0.7942, 0.1819, 0.4922], ["O", 0.4236, 0.7129, 0.9457], ["O", 0.8639, 0.5033, 0.9518], ["O", 0.9665, 0.0791, 0.922], ["Ta", 0.3569, 0.0713, 0.6673], ["O", 0.8363, 0.4266, 0.7162], ["O", 0.4816, 0.2945, 0.8876], ["O", 0.6294, 0.119, 0.4296], ["O", 0.7471, 0.5532, 0.65], ["O", 0.6384, 0.4709, 0.8973], ["O", 0.2353, 0.7845, 0.897], ["Ta", 0.479, 0.5199, 0.5466], ["O", 0.5879, 0.8573, 0.9529], ["O", 0.6491, 0.2493, 0.7356], ["Al", 0.6039, 0.1358, 0.6983], ["O", 0.1224, 0.1273, 0.9921], ["O", 0.1251, 0.6223, 0.4551], ["O", 0.0486, 0.7072, 0.6381], ["O", 0.9747, 0.9319, 0.7992], ["O", 0.0797, 0.1621, 0.8509], ["O", 0.8766, 0.8839, 0.4461], ["O", 0.1826, 0.9492, 0.9517], ["O", 0.6319, 0.7927, 0.683], ["O", 0.7741, 0.0824, 0.7865], ["O", 0.021, 0.3654, 0.8895], ["O", 0.2319, 0.2234, 0.9158], ["O", 0.3019, 0.7767, 0.484], ["Ta", 0.6574, 0.1238, 0.6063], ["O", 0.5833, 0.4672, 0.7046], ["O", 0.9587, 0.6089, 0.5607], ["Al", 0.1031, 0.0561, 0.7136], ["O", 0.0852, 0.4997, 0.7054], ["O", 0.3691, 0.8881, 0.989], ["Ta", 0.7351, 0.8098, 0.6377], ["O", 0.635, 0.1855, 0.8285], ["O", 0.1845, 0.2694, 0.6046], ["O", 0.4185, 0.386, 0.7718], ["O", 0.0072, 0.0636, 0.4821], ["O", 0.3626, 0.4188, 0.5637], ["Ta", 0.7514, 0.822, 0.5341], ["Al", 0.6763, 0.0311, 0.8304], ["O", 0.5079, 0.1335, 0.962], ["O", 0.8076, 0.9958, 0.8619], ["O", 0.2606, 0.4048, 0.8619], ["O", 0.7445, 0.6437, 0.739], ["Al", 0.0206, 0.921, 0.9391], ["O", 0.0114, 0.2703, 0.7062], ["O", 0.0536, 0.7672, 0.9516], ["Ta", 0.3417, 0.3611, 0.9108], ["Ta", 0.6448, 0.3203, 0.8704], ["Ta", 0.629, 0.8505, 0.7397], ["O", 0.3294, 0.444, 0.6915], ["O", 0.7596, 0.721, 0.4873], ["O", 0.8141, 0.433, 0.5609]]}, "definitions": "The barrier for holes is the channel's valence edge less the insulator's, and that for electrons is the insulator's conduction edge less the channel's. By our own rule, the glass's valence edge passes over one filled level for every 20 anions, which in oxides usually puts it 0.2 to 0.7 eV under the highest, and with nitrogen can put it further. Its conduction edge passes over up to as many empty levels that are spread over fewer than ten atoms.", "run_times": ["r²SCAN and HSE06 on the channel's crystal in our DFT code (8 atoms): 44 s on 16 vCPUs (Intel Xeon).", "melt, quench and vibrations of the glass with PET-MAD, 6 runs (108 atoms): 1,697 to 1,790 s each on 4 vCPUs (AMD EPYC).", "r²SCAN relaxation of the glass in our DFT code, 6 runs (108 atoms): 125 to 575 s each on 16 vCPUs (AMD EPYC).", "levels of the glass in our DFT code, once with HSE06 and twice with dielectric-dependent PBE0, 6 runs (108 atoms): 189 to 618 s each on 16 vCPUs (AMD EPYC, Intel Xeon).", "melt and quench of the insulator on the channel with PET-MAD, 10 runs (236 atoms): 1,163 to 2,434 s each on 16 vCPUs (AMD EPYC).", "r²SCAN relaxation of the stack in our DFT code, 10 runs (236 atoms): 237 to 800 s each on 16 vCPUs (AMD EPYC, Intel Xeon)."]}